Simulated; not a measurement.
{"formula": "Ba6SbSe2I3", "space_group": "C2/m", "property": "electric field gradients and quadrupole couplings", "method": {"name": "r²SCAN+rVV10", "program": "dft", "known_error": "In our tests on 74 crystals, 83 quadrupole couplings of various elements lay typically 10% from the measured ones, and within 25% four times in five, though small ones can be far off."}, "notes": ["The gradients are for atoms at rest. Vzz is the tensor's principal value of largest size. A coupling is the size of eQVzz/h, for the isotope's tabulated quadrupole moment Q (Stone, IAEA, INDC(NDS)-0833, 2021). A site's number counts its element's sites in the structure's order.", "Spin–orbit coupling is left out, which can move the gradients at and beside Sb and I. In our tests it moved some heavy elements' by next to nothing, and Bi's in Bi₂Se₃ by over half."], "caution": "Some of these results are doubtful; see the notes after them.", "values": {"sites": {"Ba1": {"Vzz_1e21_V_per_m2": -3.46, "asymmetry": 0.34, "isotope": "137Ba", "quadrupole_coupling_size_MHz": 19.7, "highest_NQR_line_MHz": 10.0}, "Ba2": {"Vzz_1e21_V_per_m2": -3.36, "asymmetry": 0.39, "isotope": "137Ba", "quadrupole_coupling_size_MHz": 19.2, "highest_NQR_line_MHz": 9.82}, "Sb": {"Vzz_1e21_V_per_m2": 2.89, "asymmetry": 0.06, "isotope": "121Sb", "quadrupole_coupling_size_MHz": 37.9, "highest_NQR_line_MHz": 11.4}, "Se": {"Vzz_1e21_V_per_m2": 2.03, "asymmetry": 0.04}, "I1": {"Vzz_1e21_V_per_m2": 2.68, "asymmetry": 0.88, "Vzz_axis": "along b", "isotope": "127I", "quadrupole_coupling_size_MHz": 44.5, "highest_NQR_line_MHz": 12.0}, "I2": {"Vzz_1e21_V_per_m2": 1.65, "asymmetry": 0.23, "Vzz_axis": "at 59° to its shortest bond (to Ba)", "isotope": "127I", "quadrupole_coupling_size_MHz": 27.4, "highest_NQR_line_MHz": 8.14}}}, "structure": {"cell": {"a": 8.338, "b": 14.45, "c": 8.53, "beta": 109.02}, "sites": [["Ba", "4i", 0.2685, 0, 0.7812], ["Ba", "8j", 0.2442, 0.1705, 0.2208], ["Sb", "2a", 0, 0, 0], ["Se", "4g", 0, 0.3329, 0], ["I", "2d", 0, 0.5, 0.5], ["I", "4h", 0, 0.1632, 0.5]], "relaxed_in": "r²SCAN+rVV10", "starting_structure": "a calculated one from the Alexandria database"}, "ground_state": {"method": "r²SCAN+rVV10", "program": "dft", "energy_above_hull_meV_per_atom": 0, "magnetic_order": "none"}, "notes_on_the_results": {"notes": ["By Löwdin's projections, I1's p orbital along the axis of Vzz holds 1.76 electrons, and the two across it 1.76 each on average; I2's p orbital along the axis of Vzz holds 1.76 electrons, and the two across it 1.76 each on average. These counts move charge from anions to cations, so they compare only between sites with like neighbours, and to about 0.03 electron. In our tests an imbalance of under 0.2 electron followed the gradient poorly.", "At Ba1, Ba2, Sb and Se, a coarser mesh of k-points may change the gradient by up to a quarter, or by 0.04 × 10²¹ V/m² where it is small.", "Where the asymmetry is near 1, Vzz's sign and axis say little."]}, "run_times": {"this_property": ["r²SCAN+rVV10 single point with electric field gradients, 2 runs (12 atoms): 25 s (192 k-points) and 60 s (448 k-points) on 16 vCPUs (Intel Xeon).", "r²SCAN+rVV10 single point (12 atoms, 192 k-points): 40 s on 16 vCPUs (Intel Xeon).", "Together these used 33 vCPU-minutes."]}}